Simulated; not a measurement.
{"formula": "VS2", "space_group": "P6_3/mmc", "property": "relaxed structure and formation energy", "method": {"name": "r²SCAN+rVV10", "program": "dft", "known_error": "On layered crystals in our tests, it missed measured formation enthalpies by 0.08 eV per atom and volumes by 1.9% on average. Its competing phases and elements may have used any of our builds. Put on one zero, their energies agreed within 0.13 meV per atom in nine of ten, but about one magnetic run in fifty ended in another state."}, "notes": ["The hull is built from a list of measured and predicted phases of these elements, in the same method. Most of those were relaxed by a learned potential and then loosely by DFT, which in a few left the potential's cell as it was.", "In our tests the cohesive energies of 22 transition metals missed by 0.4 eV per atom on average, and a compound carries its elements' errors in proportion.", "The states at the Fermi level are averaged over about 0.1 eV.", "A label such as V1 counts that element's sites, in the structure's order.", "The formation energy is relative to bcc V and orthorhombic S₈.", "Without a U, r²SCAN+rVV10 can turn an insulating sulfide or selenide with moments into a metal, as r²SCAN did GaV₄S₈ in our tests, though most such metals had no gap in HSE06 either.", "r²SCAN+rVV10 can give a metal moments that are too large, or that the real one lacks, and can choose the wrong order."], "caution": "Some of these results are doubtful; see the notes after them.", "structure": {"cell": {"a": 3.203, "c": 23.602}, "sites": [["V", "2a", 0, 0, 0], ["V", "2b", 0, 0, 0.25], ["S", "4f", "1/3", "2/3", 0.0612], ["S", "4f", "1/3", "2/3", 0.6877]], "relaxed_in": "r²SCAN+rVV10", "before_relaxation": {"source": "a guess, made by putting other elements into a known structure and scaling its cell", "space_group": "P6_3/mmc", "cell": {"a": 3.28, "c": 23.246}, "sites": [["V", "2a", 0, 0, 0], ["V", "2b", 0, 0, 0.25], ["S", "4f", "1/3", "2/3", 0.066], ["S", "4f", "1/3", "2/3", 0.6837]]}}, "values": {"formation_energy_eV_per_atom": -1.041, "energy_above_hull_meV_per_atom": 22, "cohesive_energy_eV_per_atom": 4.74, "band_gap_eV": 0.0, "states_at_fermi_level_per_eV_per_atom": 0.24, "unenhanced_sommerfeld_coefficient_mJ_per_K2_per_mol_of_atoms": 0.58, "density_g_per_cm3": 3.65, "volume_Å3_per_atom": 17.47, "magnetic_order": "ferromagnetic", "kind_of_order_is_decided_in_this_method": false, "net_moment_μB_per_formula_unit": 0.92, "dimensions_of_bonding": 2, "is_polar": false, "nearest_neighbours_Å": {"V–S": 2.35}, "neighbours": {"V1": "6 S at 2.35 Å [VS₆ octahedron, angles 86 to 94°]", "V2": "6 S at 2.36 Å and 6 V at 3.20 Å [VS₆ trigonal prism]", "S1": "3 V at 2.35 Å", "S2": "3 V at 2.36 Å"}, "lowest_mixture_of_other_formulas": [{"formula": "V5S8", "space_group": "C2/m", "share_of_atoms": 0.722, "formation_energy_eV_per_atom": -1.218, "structure_is_from": "the Materials Project"}, {"formula": "VS4", "space_group": "C2/c", "share_of_atoms": 0.278, "formation_energy_eV_per_atom": -0.661, "structure_is_from": "the Materials Project"}], "energy_above_that_mixture_meV_per_atom": 22}, "notes_on_the_results": {"notes": ["DFT reaches this structure both by itself and after a learned potential has taken the relaxation's first steps. No distortion of lower symmetry was looked for, except any that an order of spins or orbitals brings, so the crystal may be unstable against one.", "Through its 6 S, each V shares edges with 6 V.", "The strongest bonds, judged by their lengths, form layers, and the shortest contact between those is S–S at 3.51 Å.", "Another structure of this formula, one from the Materials Project in space group P6_3/mmc too but with its atoms arranged differently, lies 8 meV per atom below the crystal. That structure has a formation energy of −1.050 eV per atom and 17.7 Å³ per atom, and is listed with 6 atoms in its primitive cell. On its own mesh of k-points, that structure's gap is 0.1 eV in r²SCAN+rVV10 (a full calculation may find another magnetic order, and a gap that differs by about 1 eV).", "The magnetic order is undecided, since the lowest states are too close to rank with confidence.", "It has no gap, as the valence and conduction bands overlap, by at least 0.39 eV."]}, "run_times": {"relaxation_and_ground_state": ["The learned potential PET-OMat, first guess at the structure, which DFT may not use (12 atoms): 11 s on 4 vCPUs (Intel Xeon).", "r²SCAN+rVV10 single point, 3 runs (12 atoms): from 10 s (288 k-points, light settings) to 17 s (64 k-points, spin-polarised) on 4 vCPUs (Intel Xeon), summing to 41 s.", "r²SCAN+rVV10 single point, 7 runs (spin-polarised, light settings): from 6 s (12 atoms, 288 k-points) to 34 s (48 atoms, 72 k-points) on 16 vCPUs, summing to 1.9 min.", "r²SCAN+rVV10 relaxation, 7 runs (12 atoms, spin-polarised): from 10 s (288 k-points, 2 steps) to 22 s (675 k-points, 4 steps) on 16 vCPUs (AMD EPYC), summing to 1.7 min.", "r²SCAN+rVV10 single point with band energies, 3 runs (12 atoms, 675 k-points, spin-polarised): from 9 s (bands at 16 k-points) to 35 s (bands at 106 k-points) on 16 vCPUs, summing to 67 s.", "Together these used 78 vCPU-minutes."]}}